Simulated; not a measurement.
{"formula": "Ga2AlSb3", "space_group": "I-4m2", "property": "relaxed structure and formation energy", "method": {"name": "r²SCAN+rVV10", "program": "dft", "known_error": "On compounds with a large volume per atom in our tests, it missed measured formation enthalpies by 0.06 eV per atom and volumes by 1.7% on average."}, "notes": ["A learned potential took the relaxation's first steps, and DFT finished it. No distortion of lower symmetry was looked for, except any that an order of spins or orbitals brings, so the crystal may be unstable against one.", "The values with spin–orbit coupling rest on a further run, with no atom moved. All the others leave it out.", "The hull is built from a list of measured and predicted phases of these elements, in the same method. Most of those were relaxed by a learned potential and then loosely by DFT, which in a few left the potential's cell as it was.", "A label such as Sb1 counts that element's sites, in the structure's order.", "The formation energy is relative to α-Ga, fcc Al and rhombohedral Sb.", "Our list of phases has no other structure of this formula, so none was compared.", "Without spin–orbit coupling, a narrow gap in r²SCAN+rVV10 of a compound of Sb, Te, Hg or Tl can be too wide as well as too narrow.", "With spin–orbit coupling a gap in r²SCAN+rVV10 is usually too narrow, so it needn't be nearer the real one than the gap without."], "structure": {"cell": {"a": 4.33, "c": 18.365}, "sites": [["Ga", "4e", 0, 0, 0.3328], ["Al", "2a", 0, 0, 0], ["Sb", "2c", 0, 0.5, 0.25], ["Sb", "4f", 0, 0.5, 0.5841]], "relaxed_in": "r²SCAN+rVV10", "before_relaxation": {"source": "a guess, made by putting other elements into another crystal's structure, and relaxing or resizing it with learned potentials", "space_group": "I-4m2", "cell": {"a": 4.355, "c": 18.427}, "sites": [["Ga", "4e", 0, 0, 0.333], ["Al", "2a", 0, 0, 0], ["Sb", "2c", 0, 0.5, 0.25], ["Sb", "4f", 0, 0.5, 0.5835]]}}, "values": {"formation_energy_eV_per_atom": -0.214, "energy_above_hull_meV_per_atom": 3, "cohesive_energy_eV_per_atom": 3.25, "band_gap_eV": 0.84, "gap_is_direct": true, "least_direct_gap_eV": 0.84, "density_g_per_cm3": 5.13, "volume_Å3_per_atom": 28.69, "magnetic_order": "none", "formation_energy_with_spin_orbit_eV_per_atom": -0.212, "band_gap_with_spin_orbit_eV": 0.63, "least_direct_gap_with_spin_orbit_eV": 0.63, "dimensions_of_bonding": 3, "is_polar": false, "nearest_neighbours_Å": {"Ga–Sb": 2.65, "Al–Sb": 2.66}, "neighbours": {"Ga": "4 Sb at 2.65 Å [tetrahedron]", "Al": "4 Sb at 2.66 Å [tetrahedron]", "Sb1": "4 Ga at 2.65 Å [tetrahedron]", "Sb2": "2 Ga at 2.65 Å and 2 Al at 2.66 Å"}, "lowest_mixture_of_other_formulas": [{"formula": "GaSb", "space_group": "F-43m", "share_of_atoms": 0.667, "formation_energy_eV_per_atom": -0.206, "structure_is_from": "the Materials Project"}, {"formula": "AlSb", "space_group": "F-43m", "share_of_atoms": 0.333, "formation_energy_eV_per_atom": -0.238, "structure_is_from": "the Materials Project"}], "energy_above_that_mixture_meV_per_atom": 3}, "notes_on_the_results": {"notes": ["The relaxed crystal is itself among the listed phases, one built by analogy with a form of InGaAlSb₃.", "No moments survive from a start with parallel spins.", "The band gap is direct, at Γ."]}, "run_times": {"relaxation_and_ground_state": ["The learned potential PET-MAD, first guess at the structure, which DFT may not use (6 atoms): 9 s on 4 vCPUs (Intel Xeon).", "r²SCAN+rVV10 single point, 3 runs (6 atoms): from 11 s (64 k-points) to 15 s (64 k-points, spin-polarised) on 4 vCPUs, summing to 39 s.", "r²SCAN+rVV10 relaxation (6 atoms, 100 k-points, 5 steps): 41 s on 4 vCPUs (Intel Xeon).", "r²SCAN+rVV10 single point with band energies, 2 runs (6 atoms, 147 k-points): 9 s (bands at 12 k-points) and 23 s (bands at 92 k-points) on 4 vCPUs (Intel Xeon).", "r²SCAN+rVV10+SOC single point with band energies (6 atoms, 64 k-points, bands at 9 k-points): 35 s on 4 vCPUs (Intel Xeon).", "r²SCAN+rVV10+SOC single point with band energies (6 atoms, 64 k-points, with a search for the band edges): 44 s on 16 vCPUs (AMD EPYC).", "Together these used 22 vCPU-minutes."]}}